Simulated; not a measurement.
{"series": "Mo adatoms on Ir(111), with a quarter monolayer of an adsorbate", "what_changes": "the adsorbate", "about": "These values are gathered from the members' own records, and the series may have further members that aren't given here. A pair of members is compared in the methods that have both. The methods disagree on it if two put it in opposite orders, each by more than any stated margin, and it's otherwise too close to tell if one is within that margin. Signs are counted likewise. A percentage is null where the mean size is within the margin. Agreement between methods doesn't show that they're right.", "quantities": [{"quantity": "barrier for hopping, in the easiest direction, in eV", "methods_and_checks": [{"for": ["none"], "about": "Plane-wave PAW in the DFT code. Sites and paths were searched on a learned potential that was corrected to each member's first method, and were converged in every semilocal one, while any hybrid's values are single points. A barrier for hopping is the highest saddle on the lowest route that was found from the adatom's lowest site to a copy of it, less that site's energy. On flat faces, mostly of metals, r²SCAN+rVV10's barriers have a median error of 26% against 87 measurements, which misses our mark of 20%."}, {"for": ["C", "N", "I"], "about": "Plane-wave PAW in the DFT code. Sites and paths were searched on a learned potential that was corrected to each member's first method, and were converged in every semilocal one, while any hybrid's values are single points. A barrier for hopping is the highest saddle on the lowest route that was found from the adatom's lowest site to a copy of it, less that site's energy. On flat faces, mostly of metals, r²SCAN+rVV10's barriers have a median error of 26% against 87 measurements, which misses our mark of 20%. No strained, capped, alloyed or partly covered metal was among them."}], "members": [{"member": "none", "r²SCAN+rVV10": 0.575, "PBEsol": 0.589, "RPBE": 0.558}, {"member": "C", "note": "Its own record lists a doubt. In r²SCAN+rVV10, PBEsol and RPBE its slab has a lower, reconstructed top layer, from which any adsorption energy counts.", "r²SCAN+rVV10": 1.644, "PBEsol": 1.843, "RPBE": 1.738}, {"member": "N", "note": "Its own record lists a doubt. In r²SCAN+rVV10, PBEsol and RPBE its slab has a lower, reconstructed top layer, from which any adsorption energy counts.", "r²SCAN+rVV10": 0.948, "PBEsol": 1.062, "RPBE": 0.77}, {"member": "I", "note": "Its own record lists a doubt, and the adatom is only metastable on the surface. In PBEsol its slab has a lower, reconstructed top layer, from which any adsorption energy counts.", "r²SCAN+rVV10": 0.604, "PBEsol": 0.579}], "agreement": {"margin": 0.02, "all methods": {"on_each_member's_sign": {"agree": 4, "disagree": 0}, "on_each_pair's_order": {"agree": 5, "disagree": 0, "too_close_to_tell": 1}}, "PBEsol against r²SCAN+rVV10": {"on_each_member's_sign": {"agree": 4, "disagree": 0}, "on_each_pair's_order": {"agree": 5, "disagree": 0, "too_close_to_tell": 1}, "mean_difference": 0.0755, "mean_absolute_difference_as_percent_of_the_mean_size": 9.3, "mean_absolute_difference_in_changes_between_members_as_percent_of_their_mean_size": 21.7}, "RPBE against r²SCAN+rVV10": {"on_each_member's_sign": {"agree": 3, "disagree": 0}, "on_each_pair's_order": {"agree": 3, "disagree": 0}, "mean_difference": -0.0337, "mean_absolute_difference_as_percent_of_the_mean_size": 9.1, "mean_absolute_difference_in_changes_between_members_as_percent_of_their_mean_size": 25.4}}}, {"quantity": "adsorption energy, in eV", "methods_and_checks": ["Plane-wave PAW in the DFT code. Sites and paths were searched on a learned potential that was corrected to each member's first method, and were converged in every semilocal one, while any hybrid's values are single points. An adsorption energy is from the clean slab and the free atom, and is negative where the atom binds. Against 26 measured adsorption energies of metal atoms, nearly all on metals, r²SCAN+rVV10's median error is 26% (0.53 eV; always guessing the measured median gives 15%), and it binds too strongly in 21. That misses our mark of 10%."], "members": [{"member": "none", "r²SCAN+rVV10": -4.831, "PBEsol": -5.839, "RPBE": -4.587}, {"member": "C", "note": "Its own record lists a doubt. In r²SCAN+rVV10, PBEsol and RPBE its slab has a lower, reconstructed top layer, from which any adsorption energy counts.", "r²SCAN+rVV10": -5.622, "PBEsol": -6.613, "RPBE": -5.258}, {"member": "N", "note": "Its own record lists a doubt. In r²SCAN+rVV10, PBEsol and RPBE its slab has a lower, reconstructed top layer, from which any adsorption energy counts.", "r²SCAN+rVV10": -5.312, "PBEsol": -6.32, "RPBE": -5.022}, {"member": "O", "note": "Its own record lists a doubt, and the adatom is only metastable on the surface. A rearranged structure has an adsorption energy of -8.64 eV in r²SCAN+rVV10.", "r²SCAN+rVV10": -6.64, "PBEsol": -7.633}, {"member": "S", "note": "Its own record lists a doubt, and the adatom is only metastable on the surface. In r²SCAN+rVV10, PBEsol and RPBE its slab has a lower, reconstructed top layer, from which any adsorption energy counts.", "r²SCAN+rVV10": -4.473, "PBEsol": -5.501, "RPBE": -4.232}, {"member": "Cl", "note": "Its own record lists a doubt, and the adatom is only metastable on the surface. A rearranged structure has an adsorption energy of -7.53 eV in PBEsol.", "PBEsol": -5.176, "r²SCAN+rVV10": -4.223, "RPBE": -4.094}, {"member": "I", "note": "Its own record lists a doubt, and the adatom is only metastable on the surface. In PBEsol its slab has a lower, reconstructed top layer, from which any adsorption energy counts.", "r²SCAN+rVV10": -5.335, "PBEsol": -6.177}], "agreement": {"margin": 0.02, "all methods": {"on_each_member's_sign": {"agree": 7, "disagree": 0}, "on_each_pair's_order": {"agree": 20, "disagree": 1}}, "PBEsol against r²SCAN+rVV10": {"on_each_member's_sign": {"agree": 7, "disagree": 0}, "on_each_pair's_order": {"agree": 20, "disagree": 1}, "mean_difference": -0.975, "mean_absolute_difference_as_percent_of_the_mean_size": 18.7, "mean_absolute_difference_in_changes_between_members_as_percent_of_their_mean_size": 6.8}, "RPBE against r²SCAN+rVV10": {"on_each_member's_sign": {"agree": 5, "disagree": 0}, "on_each_pair's_order": {"agree": 10, "disagree": 0}, "mean_difference": 0.254, "mean_absolute_difference_as_percent_of_the_mean_size": 5.2, "mean_absolute_difference_in_changes_between_members_as_percent_of_their_mean_size": 14.3}}}]}